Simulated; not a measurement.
{"formula": "CoPtZnAl", "space_group": "F-43m", "property": "altermagnetism and spin splitting", "method": {"name": "r²SCAN", "program": "dft", "known_error": "Its classing of a given order agreed with a second analysis for all 137 antiferromagnets in our tests, so it is as sure as the calculated order and structure."}, "notes": ["The values leave out spin–orbit coupling.", "The remaining notes are on the crystal's structure and ground state.", "r²SCAN puts the magnetic metals Cr, Fe and Co too low in energy beside many of their compounds, so one that has been made can seem unstable, most of all where that element is among its competing phases.", "r²SCAN can give a metal moments that are too large, or that the real one lacks, and can choose the wrong order."], "caution": "The crystal's structure or ground state is in some doubt; see the notes after the results.", "values": {"is_altermagnet": false, "largest_spin_moment_within_a_sphere_μB": 1.45}, "structure": {"cell": {"a": 5.948}, "sites": [["Co", "4a", 0, 0, 0], ["Pt", "4b", 0.5, 0.5, 0.5], ["Zn", "4c", 0.25, 0.25, 0.25], ["Al", "4d", 0.75, 0.75, 0.75]], "relaxed_in": "r²SCAN", "starting_structure": "a calculated one from the Open Quantum Materials Database"}, "ground_state": {"method": "r²SCAN", "program": "dft", "energy_above_hull_meV_per_atom": 14, "magnetic_order": "antiferromagnetic"}, "notes_on_the_results": {"notes": ["In the calculated order, spins are opposed in 2/3 of the Co–Co pairs at 4.21 Å and in 1/3 at 5.95 Å. The real crystal's pattern can be another.", "It isn't an altermagnet, since a translation takes one spin's atoms to the other's, which makes the two spins' bands the same at every k-point. None of the orders that were searched is one.", "The remaining notes are on the crystal's structure and ground state.", "In its magnetic order, a distortion strains the crystal by up to 1.9%, which is averaged out in the structure that is given."]}}